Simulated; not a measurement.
{"formula": "Cs2TeBr6", "space_group": "Fm-3m", "property": "relaxed structure and ground state", "method": {"name": "vdW-DF-cx", "program": "VASP 6.6.1", "in_general": "The crystal is relaxed with density functional theory in VASP, a plane-wave PAW code, using vdW-DF-cx, a nonlocal van der Waals functional, with spin. DFT starts from a learned potential's guess (PET-MAD or PET-OMat) where that lies near the starting structure, and from the starting structure too where the guess goes far. A few collinear magnetic orders are tried wherever a moment survives, and the relaxation keeps the starting symmetry unless such an order lowers it. All this is at 0 K, for perfectly ordered crystals, without zero-point energy, spin–orbit coupling or a Hubbard U. VASP gives the energies, forces and stresses, and our own optimiser moves the atoms and the cell, with the stress corrected for the finite cutoff."}, "structure": {"cell": {"a": 10.874}, "sites": [["Cs", "8c", 0.25, 0.25, 0.25], ["Te", "4a", 0, 0, 0], ["Br", "24e", 0.2504, 0, 0]], "relaxed_in": "vdW-DF-cx", "starting_structure": "a measured one from the Crystallography Open Database", "before_relaxation": {"space_group": "Fm-3m", "cell": {"a": 10.873}, "sites": [["Cs", "8c", 0.25, 0.25, 0.25], ["Te", "4a", 0, 0, 0], ["Br", "24e", 0.2486, 0, 0]]}}, "values": {"volume_Å3_per_atom": 35.72, "density_g_per_cm3": 4.51, "formation_energy_eV_per_atom": -1.145, "band_gap_eV": 1.9, "least_direct_gap_eV": 2.18, "magnetic_order": "none"}, "measured": ["Measured at an unlisted temperature: a = 10.873 Å (Zeitschrift für Naturforschung B 42, 1273, 1987; COD 7222860). The relaxed volume is the same. In the measured cell, the relaxed fractional coordinates put every atom within 0.02 Å of its measured place."], "notes_on_the_results": {"notes": ["Relaxed Cs₂TeBr₆: space group Fm-3m, 9 atoms in the primitive cell, 35.72 Å³ per atom, 4.51 g/cm³", "Neighbours: Cs has 12 Br at 3.84 Å [CsBr₁₂ cuboctahedron]. Te has 6 Br at 2.72 Å [TeBr₆ octahedron]. Br has 1 Te at 2.72 Å and 4 Cs at 3.84 Å.", "Formation energy: −1.145 eV per atom, from bcc Cs (space group Im-3m), trigonal Te (space group P3_121) and solid Br₂ (space group Cmce).", "Magnetism: no moments survive from a start with parallel spins.", "Band gap (vdW-DF-cx): 1.90 eV, indirect, from W to L. The least direct gap is 2.18 eV, at L."]}, "run_times": {"this_calculation": ["VASP, vdW-DF-cx single point (9 atoms, 16 k-points, spin-polarised, light settings): 43 s on 16 vCPUs (Intel Xeon).", "The learned potential PET-OMat, finite-difference Hessian to precondition DFT's relaxation, 2 runs (9 atoms): 10 to 12 s each on 4 vCPUs (AMD EPYC).", "VASP, vdW-DF-cx relaxation, 2 runs (9 atoms): 2.4 min (4×4×4 k-mesh, 3 steps) and 2.8 min (16 k-points, 4 steps) on 16 vCPUs.", "VASP, vdW-DF-cx single point with band energies (9 atoms, 3×3×3 k-mesh, bands at 33 k-points): 32 s on 16 vCPUs (AMD EPYC).", "Together these used 1.7 vCPU-hours."]}}